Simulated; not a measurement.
{"series": "on bare amorphous InGaZnO₄: a precursor of Al dissociates at its bond to Me", "what_changes": "the rest of the precursor", "about": "These values are gathered from the members' own records, and the series may have further members that aren't given here. A pair of members is compared in the methods that have both. The methods disagree on it if two put it in opposite orders, each by more than any stated margin, and it's otherwise too close to tell if one is within that margin. Signs are counted likewise. A percentage is null where the mean size is within the margin. Agreement between methods doesn't show that they're right.", "quantities": [{"quantity": "the adsorption energy, in eV", "methods_and_checks": ["Plane-wave PAW DFT on slabs in VASP 6.6.1, with no zero-point terms. A learned potential proposed the structures, r²SCAN+rVV10 converged them, and any other method is a single point on those. This sort of step missed our check against measurements. Against 2 measured activation energies of water's and methanol's sticking on Si(001), with zero-point terms added, r²SCAN+rVV10 was off by 0.45 eV on average (123% of their mean size), and too low in each. On the same structures the error was 0.27 eV (74%) in HSE06-D3(BJ), 0.33 eV (92%) in rev-vdW-DF2, 0.15 eV (40%) in RPBE. An apparent activation energy of sticking is only a rough measure of the saddle's energy from the gas. No precursor was checked. These checks, and any counts of repeated searches, are from calculations in our DFT code, another code. On our DFT code's structures for 81 cases, VASP's barriers and energies differed from that code's by a mean 0.016 eV in r²SCAN+rVV10 (1.4% of their mean size), by 0.009 eV or less in HSE06-D3(BJ) and RPBE (under 1%), and by 0.031 eV in rev-vdW-DF2 (3%). In the 38 quickest of 64 cases that were repeated whole, r²SCAN+rVV10's values differed by a median 0.013 eV (1%). But three of those searches ended with another path or site, and had values up to fourfold, or 1.5 eV, apart. RPBE has no dispersion term, so can put a state that dispersion binds, as it does a large adsorbed molecule, far too high. The methods' agreement is therefore also counted without it."], "members": [{"member": "AlMe₂(OiPr) monomer", "note": "Its own record lists a doubt. It lies at whichever site of one amorphous patch its own search chose, so a difference from another member can be that of their sites.", "r²SCAN+rVV10": -3.43, "HSE06-D3(BJ)": -3.41, "rev-vdW-DF2": -2.97, "RPBE": -1.67}, {"member": "AlMe₃ monomer", "note": "It lies at whichever site of one amorphous patch its own search chose, so a difference from another member can be that of their sites.", "r²SCAN+rVV10": -2.53, "HSE06-D3(BJ)": -2.44, "rev-vdW-DF2": -2.09, "RPBE": -1.04}], "agreement": {"margin": 0.03, "all methods but RPBE": {"on_each_member's_sign": {"agree": 2, "disagree": 0}, "on_each_pair's_order": {"agree": 1, "disagree": 0}}, "all methods": {"on_each_member's_sign": {"agree": 2, "disagree": 0}, "on_each_pair's_order": {"agree": 1, "disagree": 0}}, "HSE06-D3(BJ) against r²SCAN+rVV10": {"on_each_member's_sign": {"agree": 2, "disagree": 0}, "on_each_pair's_order": {"agree": 1, "disagree": 0}, "mean_difference": 0.055, "mean_absolute_difference_as_percent_of_the_mean_size": 1.8, "mean_absolute_difference_in_changes_between_members_as_percent_of_their_mean_size": 7.8}, "rev-vdW-DF2 against r²SCAN+rVV10": {"on_each_member's_sign": {"agree": 2, "disagree": 0}, "on_each_pair's_order": {"agree": 1, "disagree": 0}, "mean_difference": 0.45, "mean_absolute_difference_as_percent_of_the_mean_size": 15.1, "mean_absolute_difference_in_changes_between_members_as_percent_of_their_mean_size": 2.2}, "RPBE against r²SCAN+rVV10": {"on_each_member's_sign": {"agree": 2, "disagree": 0}, "on_each_pair's_order": {"agree": 1, "disagree": 0}, "mean_difference": 1.62, "mean_absolute_difference_as_percent_of_the_mean_size": 54.5, "mean_absolute_difference_in_changes_between_members_as_percent_of_their_mean_size": 30.0}}}, {"quantity": "the reaction energy, in eV", "methods_and_checks": ["Plane-wave PAW DFT on slabs in VASP 6.6.1, with no zero-point terms. A learned potential proposed the structures, r²SCAN+rVV10 converged them, and any other method is a single point on those. This sort of step missed our check against measurements. Against 2 measured activation energies of water's and methanol's sticking on Si(001), with zero-point terms added, r²SCAN+rVV10 was off by 0.45 eV on average (123% of their mean size), and too low in each. On the same structures the error was 0.27 eV (74%) in HSE06-D3(BJ), 0.33 eV (92%) in rev-vdW-DF2, 0.15 eV (40%) in RPBE. An apparent activation energy of sticking is only a rough measure of the saddle's energy from the gas. No precursor was checked. These checks, and any counts of repeated searches, are from calculations in our DFT code, another code. On our DFT code's structures for 81 cases, VASP's barriers and energies differed from that code's by a mean 0.016 eV in r²SCAN+rVV10 (1.4% of their mean size), by 0.009 eV or less in HSE06-D3(BJ) and RPBE (under 1%), and by 0.031 eV in rev-vdW-DF2 (3%). In the 38 quickest of 64 cases that were repeated whole, r²SCAN+rVV10's values differed by a median 0.013 eV (1%). But three of those searches ended with another path or site, and had values up to fourfold, or 1.5 eV, apart. RPBE has no dispersion term, so can put a state that dispersion binds, as it does a large adsorbed molecule, far too high. The methods' agreement is therefore also counted without it."], "members": [{"member": "AlMe₂(OiPr) monomer", "note": "Its own record lists a doubt. It lies at whichever site of one amorphous patch its own search chose, so a difference from another member can be that of their sites.", "r²SCAN+rVV10": -4.65, "HSE06-D3(BJ)": -4.56, "rev-vdW-DF2": -4.15, "RPBE": -2.51}, {"member": "AlMe₃ monomer", "note": "It lies at whichever site of one amorphous patch its own search chose, so a difference from another member can be that of their sites.", "r²SCAN+rVV10": -4.03, "HSE06-D3(BJ)": -4.03, "rev-vdW-DF2": -3.56, "RPBE": -2.43}], "agreement": {"margin": 0.03, "all methods but RPBE": {"on_each_member's_sign": {"agree": 2, "disagree": 0}, "on_each_pair's_order": {"agree": 1, "disagree": 0}}, "all methods": {"on_each_member's_sign": {"agree": 2, "disagree": 0}, "on_each_pair's_order": {"agree": 1, "disagree": 0}}, "HSE06-D3(BJ) against r²SCAN+rVV10": {"on_each_member's_sign": {"agree": 2, "disagree": 0}, "on_each_pair's_order": {"agree": 1, "disagree": 0}, "mean_difference": 0.045, "mean_absolute_difference_as_percent_of_the_mean_size": 1.0, "mean_absolute_difference_in_changes_between_members_as_percent_of_their_mean_size": 14.5}, "rev-vdW-DF2 against r²SCAN+rVV10": {"on_each_member's_sign": {"agree": 2, "disagree": 0}, "on_each_pair's_order": {"agree": 1, "disagree": 0}, "mean_difference": 0.485, "mean_absolute_difference_as_percent_of_the_mean_size": 11.2, "mean_absolute_difference_in_changes_between_members_as_percent_of_their_mean_size": 4.8}, "RPBE against r²SCAN+rVV10": {"on_each_member's_sign": {"agree": 2, "disagree": 0}, "on_each_pair's_order": {"agree": 1, "disagree": 0}, "mean_difference": 1.87, "mean_absolute_difference_as_percent_of_the_mean_size": 43.1, "mean_absolute_difference_in_changes_between_members_as_percent_of_their_mean_size": 87.1}}}]}